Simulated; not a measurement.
{"formula": "EuNiGe2", "space_group": "Cmcm", "property": "surface energy and work function", "of": {"face": "(0 0 1)", "termination": "EuNiGe2, with EuNiGe2 at 2.08 Å beneath it as cut"}, "method": {"name": "r²SCAN on a slab", "program": "dft", "known_error": "In our r²SCAN tests on four faces of Fe and Ni, work functions were 0.25 to 1.0 eV too low, and Fe's mean surface energy matched measurement; other magnets' are untested."}, "notes": ["The slab was started in the crystal's magnetic order, and no other was tried at the face.", "The surface stress is rough: in our test on one face of a metal, it went from 0.8 to 1.9 N/m with the mesh and the thickness.", "The moments are sizes, for each element's outermost atoms, however deep those lie. Each is within a sphere whose radius is about 0.4 of its atom's shortest bond, so a change in that bond at the face changes the value by that alone.", "The cut breaks 16.7 Eu–Ge (3.17 to 3.18 Å), 11.1 Eu–Ni (3.23 Å), 5.6 Ni–Ge (2.37 Å) and 2.8 Ge–Ge (2.55 Å) bonds per nm², for the two new faces together.", "The slab is bare and stoichiometric. A learned potential (PET-OMat) chose its cut and starting positions, from which r²SCAN relaxed it. A reconstruction may have been missed, and no other thickness was tried.", "The remaining notes are on the crystal's structure and ground state.", "r²SCAN puts Eu's filled 4f levels too high, which narrows the gap of a compound of divalent Eu or closes it, and its volume can be 5% too small. It also binds trivalent Eu too weakly, by about 0.6 eV for each Eu atom beyond its usual error, in our test against measurement.", "r²SCAN can choose the wrong magnetic order in a metal."], "structure": {"cell": {"a": 4.279, "b": 16.82, "c": 4.162}, "sites": [["Eu", "4c", 0, 0.1082, 0.25], ["Ni", "4c", 0, 0.318, 0.25], ["Ge", "4c", 0, 0.4564, 0.25], ["Ge", "4c", 0, 0.75, 0.25]], "relaxed_in": "r²SCAN", "starting_structure": "a calculated one from the Materials Project", "slab": {"atoms": 48, "thickness_A": 12.5, "surface_cell": {"a": 8.56, "b": 8.68, "gamma": 75.7}}}, "values": {"surface_energy_J_per_m2": 1.08, "work_function_eV": 3.86, "tensile_surface_stress_averaged_over_directions_N_per_m": 2.2, "outer_atoms_move_out_from_slab_middle_A": {"Eu": 0.07, "Ni": -0.06, "Ge": 0.06}, "moment_within_spheres_of_topmost_atoms_μB": {"Eu": 6.82}, "their_moment_within_spheres_in_the_crystal_μB": {"Eu": 6.72}}, "ground_state": {"method": "r²SCAN", "program": "dft", "energy_above_hull_meV_per_atom": 0, "magnetic_order": "antiferromagnetic"}, "run_times": {"this_property": ["The learned potential PET-OMat, first guess at the structure, which DFT may not use (16 atoms): 6 s on 4 vCPUs (Intel Xeon).", "The learned potential PET-OMat, screening and relaxations of candidate slabs, 4 runs (at most 96 atoms): from 37 s (1 face) to 2.8 min (12 faces) on 16 vCPUs, summing to 6.2 min.", "r²SCAN relaxation in a fixed cell, 2 runs (48 atoms, 25 k-points, spin-polarised, cell with vacuum, 5 steps): 2.4 to 3.4 min each on 16 vCPUs.", "r²SCAN relaxation in a fixed cell (64 atoms, 28 k-points, spin-polarised, cell with vacuum, 8 steps): 17 min on 32 vCPUs (Intel Xeon).", "r²SCAN single point, 6 runs (spin-polarised): from 3.4 min (16 atoms, 784 k-points) to 18 min (64 atoms, 50 k-points, cell with vacuum) on 16 vCPUs (Intel Xeon), summing to 43 min.", "Together these used 24 vCPU-hours.", "These runs were for 3 cuts of its faces together."]}}